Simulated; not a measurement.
{"formula": "MgHgTe2", "space_group": "P-4m2", "property": "Seebeck coefficient against doping and temperature", "of": {"carriers": "electrons"}, "method": {"name": "Boltzmann equation at a constant relaxation time, on r²SCAN's bands with spin–orbit coupling and without rVV10", "program": "The DFT code and BoltzTraP2 26.3.1", "known_error": "In our tests on 18 doped crystals with gaps under 1 eV in r²SCAN, it missed 76 measured coefficients by 24 μV/K in the median, and nine in ten by under 100."}, "notes": ["BoltzTraP2 interpolated the bands from 136 k-points that symmetry leaves distinct, and misses further points near the edges by about 1 meV.", "Each mass is that of one parabolic band with as many electrons and the same conductivity or Seebeck coefficient. Those are of the electrons alone, and count the undoped crystal's own among them.", "The values without an axis are for grains of all orientations side by side.", "While one sign of carrier conducts, the coefficient depends on how the relaxation time changes with energy, and not on its length. The second set of values has scattering in proportion to the density of states, which in doped crystals missed measurements by more, nearly always falling short, and sometimes had the wrong sign.", "Doping only moves the Fermi level in the static crystal's bands, which is crude at 10²¹ per cm³. Phonon drag and polarons are left out, and whether the crystal can be so doped or so heated isn't calculated.", "The remaining notes are on the crystal's structure and ground state.", "Without spin–orbit coupling, a narrow gap in r²SCAN+rVV10 of a compound of Sb, Te, Hg or Tl can be too wide as well as too narrow.", "With spin–orbit coupling a gap in r²SCAN+rVV10 is usually too narrow, so it needn't be nearer the real one than the gap without."], "caution": "Some of these results are doubtful; see the notes after them.", "structure": {"cell": {"a": 4.606, "c": 6.416}, "sites": [["Mg", "1a", 0, 0, 0], ["Hg", "1c", 0.5, 0.5, 0.5], ["Te", "2g", 0, 0.5, 0.2432]], "relaxed_in": "r²SCAN+rVV10", "starting_structure": "a calculated one from the Open Quantum Materials Database"}, "values": {"net_doping_per_cm3": [1e+18, 1e+19, 1e+20, 1e+21], "seebeck_coefficient_microvolt_per_K": {"300 K": [-209, -71, -46, null], "600 K": [-305, -138, -84, null], "900 K": [-374, -206, -120, null]}, "seebeck_coefficient_with_scattering_by_density_of_states_microvolt_per_K": {"300 K": [-156, -33, 7, null], "600 K": [-238, -73, 13, null], "900 K": [-291, -112, 2, null]}, "seebeck_coefficient_by_axis_microvolt_per_K": {"a": {"300 K": [-209, -71, -45, null], "600 K": [-304, -138, -83, null], "900 K": [-374, -205, -118, null]}, "c": {"300 K": [-210, -71, -49, null], "600 K": [-305, -139, -88, null], "900 K": [-376, -209, -124, null]}}, "conductivity_over_relaxation_time_1e18_per_ohm_m_s": {"300 K": [0.25, 2.1, 13, null], "600 K": [0.22, 1.9, 13, null], "900 K": [0.19, 1.7, 12, null]}, "conductivity_over_relaxation_time_by_axis_1e18_per_ohm_m_s": {"a": {"300 K": [0.27, 2.2, 14, null], "600 K": [0.23, 2.1, 13, null], "900 K": [0.21, 1.8, 13, null]}, "c": {"300 K": [0.2, 1.7, 11, null], "600 K": [0.18, 1.6, 11, null], "900 K": [0.16, 1.4, 10, null]}}, "undoped_seebeck_coefficient_microvolt_per_K": {"600 K": -488, "900 K": -324}, "undoped_seebeck_coefficient_with_scattering_by_density_of_states_microvolt_per_K": {"600 K": -682, "900 K": -450}, "undoped_seebeck_coefficient_by_axis_microvolt_per_K": {"a": {"600 K": -495, "900 K": -329}, "c": {"600 K": -468, "900 K": -311}}, "undoped_conductivity_over_relaxation_time_1e18_per_ohm_m_s": {"600 K": 0.0012, "900 K": 0.031}, "undoped_conductivity_over_relaxation_time_by_axis_1e18_per_ohm_m_s": {"a": {"600 K": 0.0013, "900 K": 0.034}, "c": {"600 K": 0.001, "900 K": 0.027}}, "undoped_carriers_of_each_sign_per_cm3": {"600 K": 4700000000000000.0, "900 K": 1.4e+17}, "fermi_level_above_the_conduction_band_bottom_eV": {"300 K": [0.01, 0.14, 0.43, null], "600 K": [-0.05, 0.12, 0.41, null], "900 K": [-0.13, 0.07, 0.37, null]}, "conductivity_mass_in_electron_masses": {"300 K": [0.11, 0.14, 0.22, null], "600 K": [0.13, 0.15, 0.23, null], "900 K": [0.15, 0.17, 0.23, null]}, "seebeck_mass_in_electron_masses": {"300 K": [0.1, 0.11, 0.33, null], "600 K": [0.11, 0.13, 0.32, null], "900 K": [0.14, 0.16, 0.32, null]}, "highest_power_factor_over_relaxation_time_1e10_W_per_m_K2_s": {"300 K": 3.0, "600 K": 11, "900 K": 21}, "doping_at_that_power_factor_per_cm3": {"300 K": 2e+20, "600 K": 2e+20, "900 K": 2e+20}, "seebeck_coefficient_at_that_power_factor_microvolt_per_K": {"300 K": -39, "600 K": -72, "900 K": -99}, "with_a_coefficient_of_at_least_100_microvolt_per_K": {"highest_power_factor_over_relaxation_time_1e10_W_per_m_K2_s": {"300 K": 1.2, "600 K": 4.1, "900 K": 21}, "doping_at_that_power_factor_per_cm3": {"300 K": 3e+18, "600 K": 2e+19, "900 K": 2e+20}, "seebeck_coefficient_at_that_power_factor_microvolt_per_K": {"300 K": -136, "600 K": -101, "900 K": -101}}, "gap_of_these_bands_eV": 0.81}, "ground_state": {"method": "r²SCAN+rVV10", "program": "dft", "energy_above_hull_meV_per_atom": 15, "magnetic_order": "none"}, "notes_on_the_results": {"notes": ["The bands have a gap of 0.81 eV, against a gap of 1.05 eV without spin–orbit coupling.", "Within 0.3 eV of their bottom, the conduction bands have minima at Γ (one valley).", "The undoped values hang on the gap, and the coefficient above all on the assumption that electrons and holes have the same relaxation time. At 600 K they hold only for a perfect crystal, since a real one's defects can outnumber so few carriers. At 300 K the gap is too wide for the sums to give them.", "A null Seebeck coefficient at one doping is where the Fermi level would lie over 0.5 eV beyond the gap, which wasn't calculated.", "The highest power factor is sought among the dopings of 10¹⁷ to 10²¹ per cm³ that give the coefficient the carriers' own sign, and leave the Fermi level within 0.5 eV of the gap. At 300, 600 and 900 K it is still rising at one of those limits. At 300, 600 and 900 K its coefficient is under 100 μV/K in size, so the carriers' own conduction of heat would leave a poor thermoelectric."]}, "run_times": {"this_property": ["r²SCAN single point, 2 runs (4 atoms): 7 s (64 k-points) and 11 s (256 k-points) on 4 vCPUs (AMD EPYC).", "r²SCAN single point with band energies, 2 runs (4 atoms, 64 k-points): 6 s (bands at 3 k-points) and 11 s (bands at 66 k-points) on 4 vCPUs (AMD EPYC).", "r²SCAN+SOC single point with band energies, 3 runs (4 atoms, 64 k-points): from 12 s (bands at 15 k-points) to 18 s (bands at 39 k-points) on 4 vCPUs (AMD EPYC), summing to 46 s.", "r²SCAN+SOC single point with band energies (4 atoms, 64 k-points, bands at 72 k-points): 11 s on 16 vCPUs (AMD EPYC).", "BoltzTraP2, band interpolation and Boltzmann transport (4 atoms, 8 bands, 136 irreducible k-points): 8 s on 4 vCPUs (AMD EPYC).", "BoltzTraP2, band interpolation and search for valleys (4 atoms, 8 bands, 136 irreducible k-points): 9 s on 4 vCPUs (AMD EPYC).", "Together these used 9.5 vCPU-minutes."]}}